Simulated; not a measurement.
{"formula": "PbS", "space_group": "Cmcm", "property": "core-level binding energy in X-ray photoemission", "of": {"line": "Pb 4f7/2"}, "method": {"name": "HSE06 without the valence electrons' spin–orbit coupling, with a core electron taken out of one atom in a supercell of 48 atoms, and the valence electrons relaxed (ΔSCF)", "program": "dft", "known_error": "In our tests without moments, this calculation in HSE06 put 15 measured lines of elements past Ti too low by 0.4 to 2.8 eV, so only differences between one element's crystals should be set against measurements."}, "notes": ["The hole leaves the supercell charged. The DFT code adds 0.16 eV for its periodic images, with the electrons' permittivity of 9.4 to 13.9 that it gives in r²SCAN.", "Counted from the valence band's top, an energy tells as much of that top as of the atom's charge, and a spectrum that is counted from the Fermi level would lie higher.", "The energies are the calculation's own, with no measured line to set their scale. In the supercell, the DFT code's search for a lower state of the electrons was off. Satellites, vibrations and surfaces are left out.", "The remaining notes are on the crystal's structure and ground state.", "Without spin–orbit coupling, the gap in r²SCAN+rVV10 of a compound of Pb, Bi or Po can be far wider than the real one, as it is in PbTe and Bi₂Te₃.", "With spin–orbit coupling a gap in r²SCAN+rVV10 is usually too narrow, so it needn't be nearer the real one than the gap without."], "values": {"binding_energy_from_the_valence_band_top_eV": 135.52, "counted_from": "the valence band's top"}, "structure": {"cell": {"a": 4.131, "b": 11.734, "c": 4.258}, "sites": [["Pb", "4c", 0, 0.1275, 0.25], ["S", "4c", 0, 0.3562, 0.25]], "relaxed_in": "r²SCAN+rVV10", "starting_structure": "a calculated one from the Materials Project"}, "ground_state": {"method": "r²SCAN+rVV10", "program": "dft", "energy_above_hull_meV_per_atom": 19, "magnetic_order": "none"}, "notes_on_the_results": {"notes": ["The same calculation in plain r²SCAN gives 136.91 eV. Part of that difference is the core's own, and alike in all of the element's crystals.", "The energies include +0.16 eV, by which a finer search of the k-points moves their zero in the ground state's own functional.", "The remaining notes are on the crystal's structure and ground state.", "The crystal lies 19 meV per atom above another structure of this formula, a measured one (COD 9013402) in space group Fm-3m."]}, "run_times": {"this_property": ["HSE06 single point (4 atoms, 72 k-points): 6 s on 16 vCPUs (AMD EPYC).", "r²SCAN DFPT permittivity and Born charges with their ground state (4 atoms, 200 k-points, 11×11×11 k-mesh for the density and further k-points of its own for the field's response): 1.7 min on 4 vCPUs (AMD EPYC).", "pydefect, image-charge correction: 1 s on 4 vCPUs (AMD EPYC).", "HSE06 ΔSCF core-level binding energy from a ground state and a spin-polarised core-hole run (48 atoms, 8 k-points): 24 min on 32 vCPUs (Intel Xeon).", "r²SCAN+rVV10 single point (4 atoms, 96 k-points): 7 s on 4 vCPUs (AMD EPYC).", "r²SCAN single point (4 atoms, 96 k-points): 6 s on 4 vCPUs (AMD EPYC).", "r²SCAN ΔSCF core-level binding energy from a ground state and a spin-polarised core-hole run (48 atoms, 8 k-points): 46 s on 16 vCPUs (AMD EPYC).", "Together these used 13 vCPU-hours."]}}